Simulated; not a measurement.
{"material": "amorphous SiO₂/largely crystalline HfO₂ with an oxide layer of 50% Ca and 50% Mg, at 10.9×10¹⁴ cations/cm²", "family": "thinner and thicker dipole layers between amorphous silica and largely crystalline hafnia", "design": {"dopant": "Ca", "codopant": "Mg", "share": 50, "cations": 12}, "added_cations_1e14_per_cm2": {"Ca": 5.44, "Mg": 5.44}, "method": "Learned potentials made this structure. NEP89 quenched the two films, and PET-MAD relaxed them, and then, with every mass set to 25 u, melted the middle of the stack at 5000 K, held it at 3200 K for 4.5 ps, cooled it to 1400 K in 9 ps and then to 100 K, and relaxed it. r²SCAN at 500 eV (PAW, Γ point, dipole correction) then relaxed it for up to 12 steps, towards 0.12 eV/Å. Atoms tagged 0 stayed where the potentials put them, and those tagged 2 moved as one body. The undoped stacks' and crystalline oxides' values were calculated beforehand in the DFT code, with the same PAW files. A threshold shift is the vacuum step of a blank, which is the same stack with a layer of HfO₂, less this stack's. The blank's layer has as many cations as this one. What HSE06 adds to the blank is taken from a blank with eight. No cell was tested for whether bonds still join the silica to the hafnia.", "check_against_measurements": "At this dose the method failed its check. With La, Al and Y, mean shifts from the blank were 0.37 V off, where predicting no shift gives 0.29, though the three came out in the measured order. From the stack with no layer, which wasn't the check's zero, they were 0.20 V off. The measured values were interpolated or scaled from other doses, and the other elements and quantities are unchecked at this one. No measured shift was compared for Ca. Measured with Mg alone, in other stacks: −0.2 V (Ritzenthaler et al., ICICDT 2015) and −0.5 V (Sato et al., VLSI Symposium 2008), both at unknown doses.", "limits": "There is no silicon channel, gate metal or fixed charge, and the layer was put at the interface by hand. The potentials have no explicit long-range electrostatics. PET-MAD's energies favour large dipoles more than r²SCAN's do, so it probably exaggerates differences between layers. The slab's free faces can set its gap. The melt's height is fixed by an assumed volume for each oxide, which the added thickness mostly repeats.", "note": "This is one small glass. Its step scatters from glass to glass by 0.6 to 1.2 V, depending on the layer, so only the mean of many is a prediction. A state's shares are as the DFT code divides it among the atoms, and another division would give other shares.", "zero_of_the_shifts": "The blank only adds HfO₂ to HfO₂, which should shift nothing, yet its vacuum step lies 0.41 ± 0.05 V from that of the stack with no layer, for an unknown cause. So the zero of these shifts is unsure by about that much, and those from the blank were mostly more negative than the measured ones.", "threshold_shift_of_all_cells_V": {"mean": -1.0, "standard_error": 0.08, "cells": 127, "mean_from_the_stack_with_no_layer": -0.579}, "r2SCAN": {"vacuum_step_hafnia_less_silica_eV": 2.343, "slab_gap_eV": 1.696, "highest_filled_state_shares": {"O": 0.95, "Si": 0.0, "Hf": 0.04, "Ca": 0.0, "Mg": 0.0}, "lowest_empty_state_shares": {"O": 0.6, "Si": 0.37, "Hf": 0.0, "Ca": 0.01, "Mg": 0.01}, "threshold_shift_V": -3.043, "largest_force_left_eV_per_angstrom": 0.411, "dopants": {"Ca": {"effective_coordination_number": 5.38, "oxygen_bond_angstrom": 2.375, "share_of_its_oxygens_on_Si": 0.58, "share_of_its_oxygens_on_Hf": 0.48}, "Mg": {"effective_coordination_number": 4.17, "oxygen_bond_angstrom": 2.025, "share_of_its_oxygens_on_Si": 0.68, "share_of_its_oxygens_on_Hf": 0.45}}, "Si_O_Si_bridges": 40, "oxygens_on_one_Si": 16, "O_O_bonds": 0}, "structure_from_the_learned_potentials": {"cell_angstrom": [10.5, 10.5, 30.0], "elements": "O O O O O O Si Si O Si Si O Si Si O O O Si O O O O O Si O Si O O O O O O Si O O Si Si Si O Si O O O O Si O O O Si O O Si Si Si O Si O O O Si O Si O O O Si O O O Si O O O Hf O Hf O O Hf O O O O O Hf Hf O O O O O O Hf O Hf O O O O Hf O O O O O O Hf Hf Hf Hf O O Hf O O O Hf Hf O O O Hf O O O Hf Hf Hf O Hf O O O Hf Hf O O Hf O O O O O Hf Ca Ca Mg Ca O Mg Ca Ca O O Mg O O Mg O Mg Mg O O O Ca O O O", "tags": "010010110101110000001111100001100101110110010101000011100010001111111111211221122212122212112112111122211112121122222122212122222121121112112111111111111111111111111111", "positions_angstrom": [[6.141, 8.973, 7.753], [10.192, 4.461, 11.998], [9.391, 1.949, 9.512], [10.166, 5.298, 6.706], [0.777, 7.738, 10.461], [6.963, 2.756, 8.865], [8.364, 3.198, 9.652], [1.622, 0.362, 13.511], [1.742, 6.793, 5.934], [4.382, 8.603, 10.876], [8.683, 5.002, 7.313], [8.475, 0.43, 11.521], [6.266, 5.58, 13.143], [1.567, 9.564, 16.237], [5.403, 3.307, 6.907], [3.148, 7.397, 8.111], [1.824, 9.548, 8.436], [3.17, 6.574, 6.707], [3.683, 3.306, 8.885], [4.172, 9.455, 9.502], [5.138, 9.69, 11.8], [5.495, 4.643, 14.192], [0.668, 3.576, 16.209], [2.696, 3.976, 10.06], [5.288, 7.358, 10.468], [0.199, 6.823, 6.457], [8.494, 9.266, 7.029], [4.538, 7.1, 5.978], [6.724, 8.22, 5.457], [2.79, 3.078, 11.396], [1.889, 5.843, 15.346], [7.877, 6.436, 7.091], [0.592, 8.653, 9.023], [1.251, 4.373, 9.562], [10.077, 9.801, 9.506], [9.056, 0.416, 10.057], [1.469, 8.131, 12.013], [4.791, 10.446, 13.249], [7.638, 0.006, 9.267], [6.256, 8.197, 14.717], [1.108, 9.6, 12.571], [3.407, 5.007, 6.958], [8.854, 4.558, 8.886], [0.988, 7.0, 13.043], [5.357, 8.448, 6.396], [6.127, 7.185, 13.382], [4.016, 9.436, 6.738], [8.87, 2.857, 13.698], [8.147, 7.855, 6.247], [7.968, 3.675, 6.627], [6.979, 1.038, 6.919], [7.304, 10.127, 7.74], [2.051, 4.232, 15.685], [4.953, 5.784, 10.339], [5.871, 7.305, 15.986], [4.506, 4.257, 7.874], [0.11, 7.644, 7.859], [5.345, 5.358, 8.787], [3.258, 0.507, 13.246], [3.329, 9.028, 8.186], [9.567, 7.525, 5.479], [6.842, 2.643, 7.255], [7.933, 3.36, 11.191], [8.212, 2.561, 18.578], [3.047, 8.141, 11.636], [8.748, 3.966, 12.58], [3.389, 5.443, 10.463], [1.673, 8.116, 18.818], [5.672, 5.102, 11.63], [0.81, 6.937, 14.793], [1.41, 0.298, 15.123], [7.651, 9.013, 14.784], [10.333, 3.617, 24.541], [3.261, 9.371, 19.296], [8.451, 5.383, 18.779], [10.331, 10.307, 23.016], [5.082, 9.189, 22.728], [6.767, 0.04, 20.77], [5.093, 6.761, 20.385], [5.081, 6.467, 22.529], [5.082, 3.937, 22.719], [6.83, 3.618, 24.538], [5.063, 5.478, 18.783], [8.581, 9.192, 22.723], [5.081, 1.514, 20.421], [6.831, 5.056, 23.009], [10.334, 6.423, 24.481], [10.329, 1.174, 24.492], [2.38, 3.56, 14.224], [1.58, 9.187, 22.724], [10.364, 5.382, 20.849], [3.394, 2.638, 20.736], [1.581, 7.715, 24.112], [5.494, 1.903, 15.903], [3.348, 4.028, 19.17], [8.582, 3.942, 22.727], [10.326, 0.047, 20.911], [1.575, 0.132, 19.061], [6.794, 5.309, 20.853], [6.791, 9.354, 19.018], [5.089, 1.216, 22.532], [8.581, 6.47, 22.526], [3.328, 8.863, 24.543], [4.874, 0.206, 18.848], [8.811, 1.154, 15.784], [0.136, 9.568, 16.997], [6.794, 4.075, 19.138], [1.581, 2.468, 24.117], [8.616, 6.563, 20.397], [5.081, 7.716, 24.115], [1.9, 5.484, 18.749], [6.849, 2.624, 20.657], [10.334, 5.054, 23.009], [3.332, 6.42, 24.485], [1.586, 6.464, 22.527], [10.33, 8.864, 24.54], [3.331, 10.301, 23.014], [10.434, 9.412, 19.132], [6.831, 6.424, 24.484], [6.832, 8.865, 24.541], [8.582, 1.222, 22.532], [1.554, 1.603, 20.421], [1.583, 3.935, 22.723], [6.925, 7.806, 20.412], [3.333, 3.615, 24.54], [3.332, 5.053, 23.01], [8.581, 7.72, 24.111], [5.083, 2.47, 24.114], [3.334, 1.173, 24.484], [7.324, 1.905, 16.866], [1.578, 1.215, 22.534], [6.763, 10.434, 17.17], [3.368, 0.086, 20.927], [6.832, 10.307, 23.016], [8.597, 1.452, 20.398], [10.254, 2.558, 20.419], [3.37, 5.306, 20.856], [8.582, 2.469, 24.118], [5.764, 1.223, 13.015], [5.107, 2.894, 18.79], [6.836, 1.175, 24.492], [4.96, 8.174, 18.75], [6.932, 4.014, 16.934], [1.583, 6.659, 20.332], [8.05, 0.608, 13.719], [3.832, 6.772, 17.104], [1.253, 3.339, 12.6], [6.286, 1.086, 10.834], [7.858, 5.251, 13.013], [10.329, 2.218, 15.072], [8.033, 6.338, 16.707], [10.471, 4.02, 18.657], [5.086, 9.427, 14.453], [10.188, 7.833, 20.34], [0.209, 5.593, 10.505], [1.836, 2.804, 18.801], [9.844, 6.746, 15.302], [5.22, 3.847, 16.063], [8.685, 0.002, 18.957], [4.786, 0.269, 16.825], [8.595, 9.602, 16.555], [0.685, 1.594, 13.162], [3.393, 4.281, 16.658], [3.343, 7.839, 20.689], [4.251, 3.052, 13.21], [8.26, 8.211, 18.04], [1.644, 8.281, 15.228], [3.035, 9.682, 16.957]]}, "structure_after_r2SCAN": {"cell_angstrom": [10.5, 10.5, 30.0], "elements": "O O O O O O Si Si O Si Si O Si Si O O O Si O O O O O Si O Si O O O O O O Si O O Si Si Si O Si O O O O Si O O O Si O O Si Si Si O Si O O O Si O Si O O O Si O O O Si O O O Hf O Hf O O Hf O O O O O Hf Hf O O O O O O Hf O Hf O O O O Hf O O O O O O Hf Hf Hf Hf O O Hf O O O Hf Hf O O O Hf O O O Hf Hf Hf O Hf O O O Hf Hf O O Hf O O O O O Hf Ca Ca Mg Ca O Mg Ca Ca O O Mg O O Mg O Mg Mg O O O Ca O O O", "tags": "010010110101110000001111100001100101110110010101000011100010001111111111211221122212122212112112111122211112121122222122212122222121121112112111111111111111111111111111", "positions_angstrom": [[6.141, 8.973, 7.753], [10.198, 4.411, 12.246], [9.391, 1.949, 9.512], [10.166, 5.298, 6.706], [0.917, 7.745, 10.389], [6.963, 2.756, 8.865], [8.382, 3.214, 9.668], [1.66, 0.354, 13.317], [1.742, 6.793, 5.934], [4.504, 8.606, 10.84], [8.683, 5.002, 7.313], [8.465, 0.439, 11.504], [6.247, 5.541, 13.114], [1.574, 9.54, 15.975], [5.403, 3.307, 6.907], [3.148, 7.397, 8.111], [1.824, 9.548, 8.436], [3.17, 6.574, 6.707], [3.683, 3.306, 8.885], [4.172, 9.455, 9.502], [5.277, 9.701, 11.715], [5.373, 4.686, 14.13], [0.575, 3.648, 16.066], [2.944, 3.872, 10.276], [5.384, 7.375, 10.365], [0.199, 6.823, 6.457], [8.494, 9.266, 7.029], [4.538, 7.1, 5.978], [6.724, 8.22, 5.457], [3.312, 2.915, 11.505], [1.926, 5.846, 15.153], [7.877, 6.436, 7.091], [0.592, 8.653, 9.023], [1.357, 4.132, 10.284], [10.077, 9.801, 9.506], [9.052, 0.418, 10.055], [1.612, 8.144, 11.901], [4.855, 10.38, 13.173], [7.638, 0.006, 9.267], [6.272, 8.128, 14.585], [1.154, 9.571, 12.412], [3.407, 5.007, 6.958], [8.854, 4.558, 8.886], [1.08, 6.894, 12.776], [5.357, 8.448, 6.396], [6.134, 7.167, 13.218], [4.016, 9.436, 6.738], [8.785, 2.7, 13.691], [8.147, 7.855, 6.247], [7.968, 3.675, 6.627], [6.979, 1.038, 6.919], [7.304, 10.127, 7.74], [1.981, 4.228, 15.531], [5.053, 5.801, 10.339], [5.88, 7.194, 15.808], [4.506, 4.257, 7.874], [0.11, 7.644, 7.859], [5.345, 5.358, 8.787], [3.312, 0.422, 13.144], [3.329, 9.028, 8.186], [9.567, 7.525, 5.479], [6.842, 2.643, 7.255], [7.97, 3.371, 11.204], [8.229, 2.503, 18.296], [3.196, 8.121, 11.638], [8.734, 3.903, 12.673], [3.493, 5.43, 10.501], [1.715, 8.098, 18.533], [5.858, 5.116, 11.534], [0.84, 6.9, 14.581], [1.374, 0.33, 14.915], [7.666, 8.931, 14.636], [10.366, 3.601, 24.239], [3.288, 9.355, 19.052], [8.483, 5.355, 18.519], [10.365, 10.292, 22.714], [5.115, 9.173, 22.426], [6.806, 0.028, 20.452], [5.106, 6.724, 20.101], [5.114, 6.451, 22.227], [5.116, 3.922, 22.417], [6.863, 3.602, 24.237], [5.096, 5.445, 18.44], [8.615, 9.177, 22.421], [5.115, 1.506, 20.138], [6.865, 5.04, 22.707], [10.367, 6.408, 24.179], [10.363, 1.158, 24.191], [2.241, 3.478, 14.103], [1.614, 9.172, 22.422], [10.401, 5.373, 20.535], [3.442, 2.63, 20.422], [1.614, 7.699, 23.811], [5.395, 1.995, 15.659], [3.363, 4.007, 18.875], [8.616, 3.927, 22.425], [10.367, 0.029, 20.601], [1.626, 0.132, 18.749], [6.805, 5.299, 20.549], [6.782, 9.305, 18.74], [5.123, 1.201, 22.23], [8.615, 6.454, 22.224], [3.362, 8.848, 24.241], [4.871, 0.184, 18.581], [8.893, 1.072, 15.669], [0.156, 9.474, 16.73], [6.845, 4.062, 18.883], [1.615, 2.453, 23.816], [8.635, 6.562, 20.125], [5.114, 7.701, 23.814], [1.94, 5.487, 18.454], [6.879, 2.612, 20.367], [10.367, 5.038, 22.708], [3.366, 6.405, 24.183], [1.619, 6.449, 22.225], [10.363, 8.849, 24.238], [3.365, 10.286, 22.713], [10.503, 9.403, 18.87], [6.864, 6.408, 24.182], [6.865, 8.85, 24.24], [8.616, 1.206, 22.23], [1.586, 1.587, 20.137], [1.617, 3.92, 22.421], [6.93, 7.791, 20.132], [3.366, 3.599, 24.238], [3.366, 5.038, 22.708], [8.614, 7.704, 23.809], [5.116, 2.454, 23.812], [3.368, 1.157, 24.182], [7.347, 1.926, 16.602], [1.611, 1.199, 22.233], [6.734, 10.481, 16.882], [3.386, 0.09, 20.638], [6.865, 10.292, 22.715], [8.625, 1.394, 20.1], [10.266, 2.518, 20.135], [3.413, 5.296, 20.542], [8.615, 2.454, 23.816], [5.846, 1.142, 13.034], [5.162, 2.878, 18.431], [6.869, 1.159, 24.19], [4.963, 8.151, 18.47], [7.049, 4.015, 16.654], [1.604, 6.637, 20.052], [8.097, 0.467, 13.666], [3.807, 6.819, 16.906], [1.389, 3.235, 12.347], [6.308, 1.279, 10.902], [7.824, 5.148, 13.157], [10.374, 2.195, 14.944], [8.074, 6.274, 16.442], [10.47, 4.021, 18.446], [5.084, 9.332, 14.351], [10.204, 7.814, 20.029], [0.551, 5.681, 11.134], [1.843, 2.797, 18.526], [9.856, 6.703, 14.984], [5.222, 3.94, 16.142], [8.727, -0.069, 18.626], [4.766, 0.334, 16.616], [8.606, 9.62, 16.43], [0.737, 1.535, 12.83], [3.33, 4.219, 16.467], [3.37, 7.827, 20.42], [4.314, 2.805, 13.668], [8.174, 8.148, 17.733], [1.631, 8.298, 14.886], [3.052, 9.643, 16.646]]}, "run_times": ["melt and quench of 2 cells with the learned potential PET-MAD, 64 runs (168 atoms): 3,122 to 6,261 s each on 4 vCPUs (AMD EPYC, Intel Xeon).", "r²SCAN relaxation, 127 runs (168 atoms): 114 to 1,164 s each on 16 vCPUs (AMD EPYC, Intel Xeon).", "HSE06 single point, 4 runs (168 atoms): 612 to 856 s each on 16 vCPUs (AMD EPYC, Intel Xeon)."]}